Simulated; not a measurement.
{"formula": "BiO2", "space_group": "Pmc2_1", "property": "orbital make-up of the electronic states", "method": {"name": "r²SCAN, with Löwdin's projections of the states", "program": "our DFT code", "known_error": "In our tests on 61 crystals, our DFT code and VASP agreed within 0.05 eV on a centre and 1 point on a share nine times in ten, but another choice of orbitals often changes a share by 10 to 60% of itself, and typically moves a centre by 0.1 eV, or by 0.3 for an early metal's d and 0.7 for a metal's p."}, "notes": ["Our DFT code projects the states on free atoms' orbitals, made orthogonal by Löwdin's method, and our own script averages over energy, so counts and shares are approximate.", "A shell's centre is the mean energy of the middle 80% of its filled states, over all its element's atoms, and its marks are the means around their 10% and 90% points. Its count includes its share of the bonds, so a formally empty shell has one too.", "What a shell has below the lowest energy that is counted, as in the 2s bands of N, O and F, is left out, so its count can be short.", "Energies are from the valence-band top, and states are counted down to −12 eV, or −17 for Bi 6s. A shell may have gaps between its marks, so its centre is a mean and needn't be a level. Weight in a distant band can pull a mark far out, and the centre too.", "The shares of the highest filled and the lowest empty state are means over any states that are degenerate with them. Those within 0.3 eV can differ, since a flatter band nearby can outweigh that state.", "The rest of the states lies in shells that aren't named, such as most elements' outer s, or in no orbital, as between the atoms.", "These states are calculated without spin–orbit coupling, which would split Bi 6p."], "caution": "The crystal's structure or ground state is in some doubt; see the notes after the results.", "values": {"filled_shells": {"Bi 6s": {"electrons_per_atom": 1.4, "centre_eV": -8.75, "lower_mark_eV": -10.2, "upper_mark_eV": -2.4}, "Bi 6p": {"electrons_per_atom": 1.2, "centre_eV": -3.85, "lower_mark_eV": -5.1, "upper_mark_eV": -1.9}, "O 2p": {"electrons_per_atom": 4.9, "centre_eV": -2.45, "lower_mark_eV": -5.7, "upper_mark_eV": -0.8}}, "shares_within_0.3_eV_of_the_valence_band_top_percent": {"O 2p": 77, "Bi 6s": 15, "Bi 6p": 5, "the rest": 2}, "shares_within_0.3_eV_of_the_conduction_band_bottom_percent": {"O 2p": 58, "Bi 6s": 27, "Bi 6p": 8, "the rest": 7}, "shares_of_the_highest_filled_state_percent": {"O 2p": 77, "Bi 6s": 17, "Bi 6p": 5, "the rest": 2}, "shares_of_the_lowest_empty_state_percent": {"O 2p": 55, "Bi 6s": 26, "Bi 6p": 11, "the rest": 9}}, "structure": {"cell": {"a": 3.414, "b": 11.507, "c": 10.721}, "sites": [["Bi", "2a", 0, 0.1808, 0], ["Bi", "2a", 0, 0.3056, 0.482], ["Bi", "2b", 0.5, 0.0927, 0.6481], ["Bi", "2b", 0.5, 0.399, 0.1584], ["O", "2a", 0, -0.0089, 0.5462], ["O", "2a", 0, 0.2233, 0.657], ["O", "2a", 0, 0.3622, 1.0217], ["O", "2a", 0, 0.3518, 0.2986], ["O", "2b", 0.5, 0.1675, 0.8791], ["O", "2b", 0.5, 0.2076, 0.1286], ["O", "2b", 0.5, 0.1848, 0.4635], ["O", "2b", 0.5, 0.4125, 0.5274]], "relaxed_in": "r²SCAN", "starting_structure": "a calculated one from the Materials Project"}, "ground_state": {"method": "r²SCAN", "program": "our DFT code", "energy_above_hull_meV_per_atom": 136, "magnetic_order": "none"}, "notes_on_the_results": {"notes": ["The remaining notes are on the crystal's structure and ground state.", "The crystal's relaxation moved far from the starting structure.", "The crystal lies 136 meV per atom above another structure of this formula, a measured one (COD 9009765) in space group C2/c.", "At its size, the gap in r²SCAN is typically 20 to 40% too narrow, by our tests, and can be under half the real one."]}, "run_times": {"this_property": ["Our DFT code, r²SCAN single point with density of states (24 atoms, 72 k-points, 480-point k-mesh for the density of states): 2.1 min on 16 vCPUs (Intel Xeon)."]}}